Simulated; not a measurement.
{"fragment": "Al(N(CH3)2)(acac)", "formula": "AlC7H13NO2", "abbreviations": {"acac": "acetylacetonate, C5H7O2"}, "face": "NiAl(100)", "about": "Part of a network of reactions for the thermal atomic layer deposition of NiAl on itself. The slab was cut from the crystal at rev-vdW-DF2's lattice (a = 2.881 Å), and is 8.6 Å thick, with its lowest 57% of atoms held and Al outermost. In rev-vdW-DF2 its surface energy is 26% above that of the lowest face that was tried, (110), at chemical potentials midway between those of the film's equilibria with its two neighbouring solids. In rev-vdW-DF2's tests of this slab with Cl, CO and an adatom, a finer k-mesh than the energies' moved an energy of adsorption by up to 0.02 eV (1.4%), a wider cell (where the site was the same) by 0.007 eV (0.4%), and more held layers by 0.03 eV (1.9%), where the percentages are of those energies' mean size.", "method": "Plane-wave PAW DFT. rev-vdW-DF2 made the structures and vibrations, from starts that learned potentials proposed, and r²SCAN+rVV10, optB88-vdW and RPBE are single points on those structures. optB88-vdW is close kin to rev-vdW-DF2, so their agreement shows little, and RPBE has no dispersion, so it binds large fragments too weakly. A star marks what is adsorbed. Each fragment is alone in its cell on a clean face, where a film that grows is crowded and rough. Energies are electronic, with no zero-point energy unless they say so. The slab is Al72Ni54, with its lowest 72 atoms held, in a cell of 1.49 nm² by 27.5 Å, with a dipole correction. Its k-mesh is 2×2 shifted for structures and 3×3 shifted for energies, which are extrapolated from a Gaussian smearing of 0.2 eV. Each energy had a search for lower electronic states. rev-vdW-DF2's also tested for a magnet, and the other methods have spin only where it found one. Free molecules and solids were relaxed in rev-vdW-DF2 too, in cells and meshes of their own, and each method has one cutoff for them and the slab. Atoms count as bonded within 1.22 times the sum of their covalent radii plus 0.1 Å, and hollows of different stacking aren't told apart. Wavenumbers are with the slab held still, so by the reduced mass the stretch of a bond to one of its atoms is too low, by up to about half where that atom is much the lighter.", "search": "The learned potential PET-MAD relaxed 112 starts, which were made by docking it at random sites. It then tried 96 changes to the lowest. Another learned potential relaxed 144 more starts. DFT relaxed 4 of the proposed structures.", "known_errors": ["Against 9 binding energies of H, O and small molecules on Ru, Rh and Ir, derived from measurements, the mean absolute error was 0.33 eV (29% of the mean size) in rev-vdW-DF2, 0.49 (43%) in r²SCAN+rVV10, 0.33 (29%) in optB88-vdW and 0.29 (25%) in RPBE. In rev-vdW-DF2, all of them were too strong. RPBE's error is mostly that of NH₃ and two alkanes, which it binds too weakly or not at all. In rev-vdW-DF2, 7 differences between them of over 0.2 eV (0.61 on average) were 25% off, and 100% had the right sign. So rev-vdW-DF2 missed our pass mark (0.2 eV and 25%, with differences under 50% off and 85% right in sign). Trends between faces are barely tested. No measured case had a halogen, a precursor or a large ligand, or was on Mo or a compound.", "In all 26 whole reactions that were checked against tabulated enthalpies (of metal halides, carbonyls and RuO₄), all four methods put the way from the gaseous precursor to the film too far uphill, by a mean 1.6 to 1.9 eV a molecule (47% to 57% of the mean size). Their spread doesn't show this error, and how it's shared among the steps is unknown.", "A random 75 early fragments were searched again, about three times as hard and from another seed. In rev-vdW-DF2 that found a state over 0.1 eV lower (3% of a mean formation energy) in 6 of them, by at most 0.8 eV. The larger ones among them had had about 50 to 65 starts on PET-MAD, where later ones have 112."], "first_starts_that_became_something_else_on_PET-MAD": {"AlO(CH3CCC(CH3)O)(N(CH3)2)* + H*": 2, "AlO2(N(CH3)2)* + CH3CCHCCH3*": 1, "Al(cyclo[C(CH3)(O)C(CH3)(O)CH])(N(CH3)2)*": 1, "AlO(CH3CCHC(CH3)O)(N(CH3)2)*": 1}, "formation_energy_eV": {"reaction": "Al(solid) + 7 CH4(g) + 2 H2O(g) + NH3(g) → Al(N(CH3)2)(acac)* + 11 H2(g)", "rev-vdW-DF2": 2.03, "r²SCAN+rVV10": 2.58, "optB88-vdW": 1.44, "RPBE": 5.4, "range": "3.96 eV, 138% of their mean size (1.14 eV without RPBE)", "signs": "agree"}, "in_rev-vdW-DF2": {"bonded": "C to 1 Al (×2); O to 1 Al (×2)", "bonds_to_the_slab_Å": {"C6–Al(s)": [2.07], "O7–Al(s)": [1.83], "C10–Al(s)": [2.07], "O15–Al(s)": [1.83]}, "own_bonds_Å": {"Al1–C6": 2.48, "C2–C6": 1.51, "Al1–O7": 1.83, "C6–O7": 1.61, "Al1–C8": 2.01, "C6–C8": 1.52, "Al1–C10": 2.48, "C8–C10": 1.52, "C10–C11": 1.51, "Al1–O15": 1.83, "C10–O15": 1.61, "Al1–N20": 1.79, "C16–N20": 1.45, "N20–C21": 1.45}, "bader_charge_e": -2.39, "bader_charges_e": {"Al1": 2.38, "C2": 0.02, "C6": -0.3, "O7": -1.4, "C8": -0.54, "C10": -0.3, "C11": 0.02, "O15": -1.4, "C16": 0.35, "N20": -1.43, "C21": 0.35}, "work_function_eV": {"clean": 4.24, "with_it": 3.95}, "largest_move_of_a_slab_atom_Å": 0.12, "poses_and_their_eV_above_it_on_the_structures_mesh": [["C to 1 Al (×2); O to 1 Al (×2)", 0.0], ["Al to 4 Al and 1 Ni; C to 1 Al; O to 1 Al (×2); N to 1 Al", 0.05], ["Al to 3 Al; C to 1 Al (×2); O to 1 Al; N to 1 Al", 0.06]], "structure_Å": "Al1 0.00 0.00 2.86; C2 0.15 3.35 2.91; H3 0.43 2.94 3.89; H4 1.05 3.82 2.47; H5 -0.60 4.14 3.07; C6 -0.43 2.28 2.00; O7 0.79 1.25 1.78; C8 -1.42 1.42 2.76; H9 -1.96 1.96 3.55; C10 -2.28 0.42 2.00; C11 -3.35 -0.15 2.91; H12 -3.82 -1.05 2.47; H13 -2.94 -0.43 3.89; H14 -4.14 0.60 3.07; O15 -1.25 -0.79 1.78; C16 0.79 -2.50 4.01; H17 -0.23 -2.74 3.70; H18 1.47 -3.23 3.53; H19 0.86 -2.65 5.11; N20 1.14 -1.14 3.64; C21 2.50 -0.79 4.01; H22 2.66 -0.85 5.10; H23 2.74 0.24 3.69; H24 3.23 -1.46 3.53; Al(s) -0.87 2.90 0.08; Al(s) 1.16 0.95 0.02; Al(s) -2.90 0.87 0.08; Al(s) -0.95 -1.17 0.02"}, "run_times": ["a search for a fragment's poses with the learned potential PET-MAD (150 atoms): 1,743 s on 16 vCPUs (Intel Xeon).", "relaxations with a learned potential, and not DFT (150 atoms): 21 s on one shared H100.", "rev-vdW-DF2 relaxation of a slab, 5 runs (126 to 150 atoms): 69 to 577 s each on 16 vCPUs (AMD EPYC, Intel Xeon).", "rev-vdW-DF2 single point on a slab, with a search for lower electronic states, 4 runs (126 to 150 atoms): 41 to 1,537 s each on 16 vCPUs (AMD EPYC, Intel Xeon).", "r²SCAN+rVV10 single point on a slab, with a search for lower electronic states, 2 runs (126 to 150 atoms): 311 to 565 s each on 16 vCPUs (Intel Xeon).", "optB88-vdW single point on a slab, with a search for lower electronic states, 2 runs (126 to 150 atoms): 104 to 259 s each on 16 vCPUs (AMD EPYC, Intel Xeon).", "RPBE single point on a slab, with a search for lower electronic states, 2 runs (126 to 150 atoms): 60 to 196 s each on 16 vCPUs (AMD EPYC, Intel Xeon).", "rev-vdW-DF2 force constants of an adsorbate by finite differences in the DFT code, 4 runs (150 atoms): 807 to 2,751 s each on 16 vCPUs (AMD EPYC, Intel Xeon)."]}